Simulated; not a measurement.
{"formula": "W2Cr3B4", "space_group": "P2_1/c", "property": "altermagnetism and spin splitting", "method": {"name": "r²SCAN", "program": "dft", "known_error": "Its classing of a given order agreed with a second analysis for all 137 antiferromagnets in our tests, so it is as sure as the calculated order and structure."}, "notes": ["The values leave out spin–orbit coupling.", "The remaining notes are on the crystal's structure and ground state.", "r²SCAN puts the magnetic metals Cr, Fe and Co too low in energy beside many of their compounds, so one that has been made can seem unstable, most of all where that element is among its competing phases."], "caution": "Some of these results are doubtful; see the notes after them.", "structure": {"cell": {"a": 5.651, "b": 5.68, "c": 5.581, "beta": 107.18}, "sites": [["W", "4e", 0.3044, 0.1706, 0.4168], ["Cr", "2a", 0, 0, 0], ["Cr", "4e", 0.2533, 0.6787, 0.2482], ["B", "4e", 0.0026, 0.1158, 0.6173], ["B", "4e", 0.424, 0.5345, 0.6192]], "relaxed_in": "r²SCAN", "starting_structure": "a guess, made by putting other elements into another crystal's structure, and relaxing or resizing it with learned potentials"}, "values": {"is_altermagnet": false, "largest_spin_moment_within_a_sphere_μB": 0.7, "best_other_order_less_best_altermagnet_meV_per_magnetic_atom": -1.8}, "ground_state": {"method": "r²SCAN", "program": "dft", "energy_above_hull_meV_per_atom": 7, "magnetic_order": "antiferromagnetic"}, "notes_on_the_results": {"notes": ["In the calculated order, spins are opposed in all of the Cr1–Cr1 pairs at 3.98 Å and in none at 5.58 Å. An element's sites are numbered as they come in the structure. The real crystal's pattern can be another.", "It isn't an altermagnet, since a translation takes one spin's atoms to the other's, which makes the two spins' bands the same at every k-point. Of the orders that were searched, the best altermagnet lies within 4 meV per magnetic atom of it, which is too close to rank. That compares the best order of each sort on the structure and k-points of the search's rougher runs, and so leaves out what each gains by relaxing.", "The remaining notes are on the crystal's structure and ground state.", "DFT often gives a metal weak moments that the real one lacks, so this one's may not be real."]}}